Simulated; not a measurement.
{"formula": "MnAl2WO8", "space_group": "Cmmm", "property": "orbital make-up of the electronic states", "method": {"name": "r²SCAN+U (U = 1.7 eV on Mn and 3 eV on W), with Löwdin's projections of the states", "program": "our DFT code", "known_error": "In our tests on eleven compounds of Cr to Ni, VASP's U, which acts on other orbitals than our DFT code's, gave the d states 1 to 9 points more of the valence edge, in one made the lowest empty state another band's, and moved the d states' centre up by up to 0.4 eV and the anion's p down by up to 0.6 in the five where those were compared, while another choice of orbitals often changes a share by 10 to 60% of itself."}, "notes": ["Our DFT code projects the states on free atoms' orbitals, made orthogonal by Löwdin's method, and our own script averages over energy, so counts and shares are approximate.", "A shell's centre is the mean energy of the middle 80% of its filled states, over all its element's atoms, and its marks are the means around their 10% and 90% points. Its count includes its share of the bonds, so a formally empty shell has one too.", "What a shell has below the lowest energy that is counted, as in the 2s bands of N, O and F, is left out, so its count can be short.", "Energies are from the valence-band top, and states are counted down to −12 eV. A shell may have gaps between its marks, so its centre is a mean and needn't be a level. Weight in a distant band can pull a mark far out, and the centre too.", "The U lowers the filled states of the shell that it acts on and raises the empty ones, so these figures depend on its size.", "The shares of the highest filled and the lowest empty state are means over any states that are degenerate with them. Those within 0.3 eV can differ, since a flatter band nearby can outweigh that state.", "The rest of the states lies in shells that aren't named, such as most elements' outer s, or in no orbital, as between the atoms. Most metals' empty p shells aren't projected on, so their neighbours' counts and shares take in part of that weight.", "These states are calculated without spin–orbit coupling, which would split W 5d.", "The remaining notes are on the crystal's structure and ground state.", "In our tests on oxides, the gap in r²SCAN with a U missed measured ones by 0.5 eV on average, and was about as often too wide as too narrow.", "r²SCAN+U can choose the wrong magnetic order, or give one to a crystal that really has none."], "structure": {"cell": {"a": 6.216, "b": 6.459, "c": 5.751}, "sites": [["Mn", "2a", 0, 0, 0], ["Al", "4l", 0, 0.5, 0.2413], ["W", "2d", 0, 0, 0.5], ["O", "4g", 0.3021, 0, 0], ["O", "4h", 0.3081, 0, 0.5], ["O", "8n", 0, 0.1958, 0.2522]], "relaxed_in": "r²SCAN+U (U = 1.7 eV on Mn and 3 eV on W)", "starting_structure": "a calculated one from the Alexandria database"}, "values": {"filled_shells": {"Mn 3d": {"electrons_per_atom": 4.8, "centre_eV": -4.44, "lower_mark_eV": -6.4, "upper_mark_eV": -1.9}, "Al 3p": {"electrons_per_atom": 0.6, "centre_eV": -4.49, "lower_mark_eV": -6.7, "upper_mark_eV": -2.0}, "W 5d": {"electrons_per_atom": 2.9, "centre_eV": -5.36, "lower_mark_eV": -7.1, "upper_mark_eV": -2.7}, "O 2p": {"electrons_per_atom": 5.0, "centre_eV": -3.34, "lower_mark_eV": -6.3, "upper_mark_eV": -1.0}}, "shares_within_0.3_eV_of_the_valence_band_top_percent": {"O 2p": 93, "Mn 3d": 5, "W 5d": 1, "the rest": 1}, "shares_within_0.3_eV_of_the_conduction_band_bottom_percent": {"Mn 3d": 37, "W 5d": 37, "O 2p": 18, "the rest": 8}, "shares_of_the_highest_filled_state_percent": {"O 2p": 98, "Mn 3d": 1, "the rest": 1}, "shares_of_the_lowest_empty_state_percent": {"Mn 3d": 41, "W 5d": 38, "O 2p": 13, "the rest": 9}}, "ground_state": {"method": "r²SCAN+U", "program": "our DFT code", "energy_above_hull_meV_per_atom": 35, "magnetic_order": "antiferromagnetic"}, "run_times": {"this_property": ["Our DFT code, r²SCAN+U single point with density of states (24 atoms, 96 k-points, 832-point k-mesh for the density of states, spin-polarised): 53 s on 16 vCPUs (AMD EPYC)."]}}